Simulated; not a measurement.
{"formula": "Ca2Ni3Rh", "space_group": "R-3m", "property": "magnetic ground state among collinear orders", "method": {"name": "r²SCAN", "program": "dft", "known_error": "On metals of V to Ni other than oxides and halides in our tests, it told rightly whether a magnet has a net moment or is an antiferromagnet in 82 of 96, made strong magnets' net moments 14% too large on average, and gave moments to 13 of 22 that have no magnetic order. Its competing phases and elements may have used any of our builds. Put on one zero, their energies agreed within 0.13 meV per atom in nine of ten, but about one magnetic run in fifty ended in another state."}, "notes": ["The moments are spins alone, and a site's is that within a sphere whose radius is about 0.4 of its atom's shortest bond.", "Moments that are too large can reverse the polarisation's sign, as they do in iron.", "This is the lowest state found from eight collinear starts.", "In our tests r²SCAN made most magnetic metals' net moments too large, a few by over half. A weak moment can be several times too large, and even a large one may not be real."], "caution": "Some of these results are doubtful; see the notes after them.", "values": {"magnetic_order": "ferromagnetic", "kind_of_order_is_decided_in_this_method": false, "net_moment_μB_per_formula_unit": 0.37, "magnetisation_T": 0.046, "site_moments_μB": {"Ni": 0.15, "Rh": 0.05}, "spin_polarisation_at_fermi_level_percent": -21}, "structure": {"cell": {"a": 5.046, "c": 12.751}, "sites": [["Ca", "6c", 0, 0, 0.3755], ["Ni", "9d", 0.5, 0, 0.5], ["Rh", "3a", 0, 0, 0]], "relaxed_in": "r²SCAN", "starting_structure": "a calculated one from the Alexandria database"}, "ground_state": {"method": "r²SCAN", "program": "dft", "energy_above_hull_meV_per_atom": 0}, "notes_on_the_results": {"notes": ["Its moments are too faint for the states to be ranked, so the kind of order isn't decided.", "The polarisation is averaged over about 0.1 eV, and is negative since it favours the minority spin.", "DFT often gives a metal weak moments that the real one lacks, so this one's may not be real."]}}